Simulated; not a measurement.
{"formula": "Sc4Ni2PdIn", "space_group": "R-3m", "property": "plasma frequency and Fermi velocity", "method": {"name": "r²SCAN", "program": "The DFT code and BoltzTraP2 26.3.1", "known_error": "In our tests on 28 metals, its plasma frequencies missed the measured ones by 13% in the median and were mostly too high, most of all in the magnets Fe and FeSn, at 1.7 and 2.6 times the measured."}, "notes": ["BoltzTraP2 interpolated the bands from 1030 irreducible k-points. The sums over the Fermi surface are at 300 K, without spin–orbit coupling. The plasma frequency is Drude's, unscreened. All electrons are taken to have one mean free path λ, which isn't calculated. Correlations that make electrons heavier are left out."], "values": {"plasma_frequency_eV": 4.05, "rms_fermi_velocity_1e5_m_per_s": 4.66, "resistivity_times_mean_free_path_1e-16_ohm_m2": 14.5, "lowest_plasma_frequency_eV": 3.73, "highest_plasma_frequency_eV": 4.2, "resistivity_times_mean_free_path_along_best_axis_1e-16_ohm_m2": 13.5, "resistivity_times_mean_free_path_along_worst_axis_1e-16_ohm_m2": 16.9}, "structure": {"cell": {"a": 4.658, "c": 22.881}, "sites": [["Sc", "6c", 0, 0, 0.1184], ["Sc", "6c", 0, 0, 0.3701], ["Ni", "6c", 0, 0, 0.2434], ["Pd", "3a", 0, 0, 0], ["In", "3b", 0, 0, 0.5]], "relaxed_in": "r²SCAN", "starting_structure": "a calculated one from the Alexandria database"}, "ground_state": {"method": "r²SCAN", "program": "dft", "energy_above_hull_meV_per_atom": 75, "magnetic_order": "none"}, "notes_on_the_results": {"notes": ["The plasma frequency is 4.20 eV in the ab plane and 3.73 along c, with a root mean square of 4.05. On their own k-mesh, these sums have 0.52 states per eV and atom at the Fermi level.", "The resistivity times λ is 13.5 × 10⁻¹⁶ Ω m² in the ab plane and 16.9 along c, with a harmonic mean of 14.5."]}, "run_times": {"this_property": ["r²SCAN single point with band energies, 2 runs (8 atoms, 338 k-points): 15 s (bands at 58 k-points) and 22 s (bands at 144 k-points) on 4 vCPUs (AMD EPYC).", "r²SCAN single point with band energies, 5 runs (8 atoms, 338 k-points): from 11 s (bands at 320 k-points) to 22 s (bands at 1,030 k-points) on 16 vCPUs (AMD EPYC), summing to 72 s.", "BoltzTraP2, band interpolation and Boltzmann transport, 4 runs (8 atoms, 5 bands): from 4 s (58 irreducible k-points) to 10 s (1,030 irreducible k-points) on 4 vCPUs (AMD EPYC), summing to 24 s.", "Together these used 23 vCPU-minutes."]}}